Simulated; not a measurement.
{"formula": "CaLa5Mg6", "space_group": "Cmmm", "property": "magnetic moments under pressure", "method": {"name": "r²SCAN, from cells of slightly less and more volume with the shape and atoms relaxed, at 0 K", "program": "dft", "known_error": "In our tests of r²SCAN on three strongly magnetic metals, the net moment's fall with pressure was within 12% of the measured one in two of them, but three times too small in YFe₂, and in 29 crystals whose d ln m/d ln V was 1 or more, another meta-GGA found no magnetic order in half, and typically differed by a factor of two in the rest."}, "caution": "The crystal's structure or ground state is in some doubt; see the notes after the results.", "values": {"log_moment_slope_with_log_volume": 5.63, "hydrostatic_bulk_modulus_GPa": 32.0}, "structure": {"cell": {"a": 5.621, "b": 16.846, "c": 8.006}, "sites": [["Ca", "2a", 0, 0, 0], ["La", "2d", 0, 0, 0.5], ["La", "4i", 0, 0.3341, 0], ["La", "4j", 0, 0.3297, 0.5], ["Mg", "4l", 0, 0.5, 0.2513], ["Mg", "8n", 0, 0.1654, 0.2473]], "relaxed_in": "r²SCAN", "starting_structure": "a calculated one from the Alexandria database"}, "ground_state": {"method": "r²SCAN", "program": "dft", "energy_above_hull_meV_per_atom": 10, "magnetic_order": "ferrimagnetic", "kind_of_order_is_decided_in_this_method": false}, "notes_on_the_results": {"notes": ["With 2% less and more volume (steps of 0.02 in ln V), and the shape and atoms relaxed, in the same magnetic order, the pressure changes by +0.66 and −0.62 GPa, which is a bulk modulus of 32.0 GPa. Each 1% of volume changes a by 0.34%, b by 0.34% and c by 0.32%.", "The integral of the spin density's size, which is 0.12 μB per atom, changes by −9.59% when squeezed and by +12.92% when stretched, so d ln m/d ln V is 5.63. The net moment changes by +0.023 and −0.074 μB per formula unit.", "The remaining notes are on the crystal's structure and ground state.", "The magnetic order is undecided, since a rougher run with opposed spins, which are slight within the atomic spheres, ended near or below parallel spins and wasn't followed up. DFT often gives a metal weak moments that the real one lacks, so this one's may not be real."]}, "run_times": {"this_property": ["r²SCAN relaxation in a fixed cell, 8 runs (12 atoms, 216 k-points, spin-polarised): from 50 s (2 steps) to 70 s (3 steps) on 16 vCPUs (AMD EPYC), summing to 7.6 min."]}}